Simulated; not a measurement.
{"formula": "Ba4Pt9In13", "space_group": "P-6m2", "property": "electric field gradients and quadrupole couplings", "method": {"name": "r²SCAN", "program": "dft", "known_error": "These runs use's own PAW data, which differ from the ground state's."}, "notes": ["The gradients are for atoms at rest. Vzz is the tensor's principal value of largest size. A coupling is the size of eQVzz/h, for the isotope's tabulated quadrupole moment Q (Stone, IAEA, INDC(NDS)-0833, 2021). A site's number counts its element's sites in the structure's order.", "Spin–orbit coupling is left out, which can move the gradients at and beside Pt and In. In our tests it moved some heavy elements' by next to nothing, and Bi's in Bi₂Se₃ by over half."], "caution": "Some of these results are doubtful; see the notes after them.", "values": {"sites": {"Ba1": {"Vzz_1e21_V_per_m2": -7.17, "asymmetry": 0.0, "isotope": "137Ba", "quadrupole_coupling_size_MHz": 40.9, "highest_NQR_line_MHz": 20.4}, "Ba2": {"Vzz_1e21_V_per_m2": -6.49, "asymmetry": 0.43, "isotope": "137Ba", "quadrupole_coupling_size_MHz": 37.0, "highest_NQR_line_MHz": 19.1}, "Pt1": {"Vzz_1e21_V_per_m2": 9.75, "asymmetry": 0.16, "Vzz_axis": "along c"}, "Pt2": {"Vzz_1e21_V_per_m2": -7.33, "asymmetry": 0.33, "Vzz_axis": "at right angles to c"}, "Pt3": {"Vzz_1e21_V_per_m2": -2.5, "asymmetry": 0.54, "Vzz_axis": "along c"}, "In1": {"Vzz_1e21_V_per_m2": 26.5, "asymmetry": 0.0, "isotope": "115In", "quadrupole_coupling_size_MHz": 495, "highest_NQR_line_MHz": 82.5}, "In2": {"Vzz_1e21_V_per_m2": -2.84, "asymmetry": 0.5, "isotope": "115In", "quadrupole_coupling_size_MHz": 53.0, "highest_NQR_line_MHz": 8.65}, "In3": {"Vzz_1e21_V_per_m2": 4.75, "asymmetry": 0.67, "isotope": "115In", "quadrupole_coupling_size_MHz": 88.7, "highest_NQR_line_MHz": 14.2}, "In4": {"Vzz_1e21_V_per_m2": 4.96, "asymmetry": 0.65, "isotope": "115In", "quadrupole_coupling_size_MHz": 92.6, "highest_NQR_line_MHz": 14.9}}}, "structure": {"cell": {"a": 12.488, "c": 4.522}, "sites": [["Ba", "1a", 0, 0, 0], ["Ba", "3k", 0.4625, 0.5375, 0.5], ["Pt", "3j", 0.208, 0.792, 0], ["Pt", "3j", 0.5894, 0.4106, 0], ["Pt", "3k", 0.8732, 0.1268, 0.5], ["In", "1c", "1/3", "2/3", 0], ["In", "3k", 0.1334, 0.8666, 0.5], ["In", "3k", 0.7482, 0.2518, 0.5], ["In", "6l", 0.3297, 0.0441, 0]], "relaxed_in": "r²SCAN", "starting_structure": "a guess, made by putting other elements into another crystal's structure, and relaxing or resizing it with learned potentials"}, "ground_state": {"method": "r²SCAN", "program": "dft", "energy_above_hull_meV_per_atom": 0, "magnetic_order": "none"}, "notes_on_the_results": {"notes": ["At Pt3, a coarser mesh of k-points changes the gradient by 18%.", "By Löwdin's projections in the DFT code, Pt1's d orbitals hold 9.12 electrons, and dxy + dx²−y² − (dxz + dyz)/2 − dz² is 0.00, with z along the axis of Vzz; Pt2's d orbitals hold 9.10 electrons, and dxy + dx²−y² − (dxz + dyz)/2 − dz² is −0.03, with z along the axis of Vzz; Pt3's d orbitals hold 9.11 electrons, and dxy + dx²−y² − (dxz + dyz)/2 − dz² is +0.02, with z along the axis of Vzz. These counts move charge from anions to cations, so they compare only between sites with like neighbours, and to about 0.03 electron. A positive imbalance makes Vzz more positive, but uneven p orbitals, which aren't counted, often outweigh it.", "The gradient at Pt1, Pt2 and Pt3 is what is left of large parts that cancel.", "At Ba1, Ba2, In1, In2, In3 and In4, a coarser mesh of k-points may change the gradient by up to a quarter, or by 0.04 × 10²¹ V/m² where it is small.", "We haven't compared a gradient at Pt1, Pt2 and Pt3 with measurement, so the known error doesn't cover it."]}, "run_times": {"this_property": ["r²SCAN single point with electric field gradients (26 atoms, 300 k-points): 3.4 min on 4 vCPUs (Intel Xeon).", "r²SCAN single point with electric field gradients on a coarser k-mesh as a check (26 atoms, 144 k-points): 1.9 min on 4 vCPUs (Intel Xeon).", "r²SCAN single point (26 atoms, 176 k-points): 68 s on 16 vCPUs (Intel Xeon).", "Together these used 39 vCPU-minutes."]}}